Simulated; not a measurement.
{"formula": "HfZnGa", "space_group": "P-6m2", "property": "optical response and colour of a metal", "method": {"name": "r²SCAN", "program": "dft", "known_error": "In our tests on 21 metals, its reflectance near 633 nm missed the measured one by 4 percentage points in the median, but by 19 to 28 in copper, TiN and AuAl₂, and in an earlier test by 38 in VN."}, "notes": ["The spectrum is that of independent particles, without local fields or spin–orbit coupling. The free electrons' damping isn't calculated, but taken as 0.1 eV. The transitions between bands are smeared by 0.1 eV, and their lifetimes, which would smooth peaks and dips, are left out.", "A reflectance is a flat surface's at normal incidence, and the colour is that of its mirror reflection in daylight. They and ε are means over polarisations. The film is free-standing and has that mean ε, and the sunlight is AM1.5G. The sphere is far smaller than the wavelength, and a value for a range is a mean over photon energy. The dip is the lowest clear local minimum from 390 to 750 nm, and its place is only rough.", "The lowest plasmon is taken as the first energy at which ε₁ rises through zero with an ε₂ under 2, or under 5 if that zero is sharp. The strongest peak of energy loss can lie far higher. Over 8 eV ε₁ often grazes zero, so the plasmon can be many eV wide, and another zero could have counted. Its energy hasn't been tested against measurement."], "values": {"unscreened_plasma_energy_of_free_electrons_eV": 4.36, "least_unscreened_plasma_energy_over_polarisations_eV": 3.43, "polarisation_of_plasmon_and_onset": "along c", "lowest_plasmon_eV": 16.38, "interband_onset_eV": null, "reflectance_percent": {"450 nm": 45, "550 nm": 49, "633 nm": 49, "650 nm": 49}, "permittivity_at_633_nm": {"ε1": 5.7, "ε2": 19}, "dip_in_reflectance": {"wavelength_nm": 400, "reflectance_percent": 44}, "interband_ε2": {"0.5 eV": 14, "0.75 eV": 17, "1 eV": 23, "1.25 eV": 25, "1.5 eV": 24, "2 eV": 19, "3 eV": 15, "5 eV": 14}, "colour_CIELAB": {"L*": 75, "a*": -1, "b*": 4, "C*": 4}, "sunlight_absorbed_by_an_opaque_piece_percent": 48, "daylight_through_a_10_nm_film_percent": 25, "width_of_hyperbolic_range_eV": 0.0, "absorption_of_a_small_sphere_in_water_um2_per_um3": {"400 to 700 nm": 12, "700 to 1350 nm": 4.9}, "mean_interband_ε2_from_800_to_2500_nm": 21}, "structure": {"cell": {"a": 4.253, "c": 3.173}, "sites": [["Hf", "1a", 0, 0, 0], ["Zn", "1d", "1/3", "2/3", 0.5], ["Ga", "1f", "2/3", "1/3", 0.5]], "relaxed_in": "r²SCAN", "starting_structure": "a calculated one from the Alexandria database"}, "ground_state": {"method": "r²SCAN", "program": "dft", "energy_above_hull_meV_per_atom": 22, "magnetic_order": "none"}, "notes_on_the_results": {"notes": ["The free electrons' plasma energy is 4.36 eV (3.4 across c and 5.8 along c). The plasmon is given for light polarised along c, where the crystal conducts best. That polarisation's ε₁ first rises through zero at 1.05 eV, but with an ε₂ of 22 that is too damped to count as a plasmon. The lowest zero that is sharp, or has little loss, is the plasmon at 16.38 eV.", "Up to 8 eV, the mean ε₂ of the transitions between bands has local peaks of 26 at 1.3 eV and 20 at 3.6 eV. For light polarised along c, the ε₂ of the transitions between bands is already over 1 at 0.3 eV, the lowest energy that is looked at, so no onset is given. A clear window, in which it stays under 1 just above the plasmon, is looked for only where the plasmon lies under 5 eV.", "At 633 nm, depending on the polarisation, it reflects 48% across c and 52% along c, a contrast of 4 points.", "The absorption of a small sphere of it in water has no strong, clear peak between 0.5 and 5 eV, but rises to 39 μm² per μm³ by 5 eV. The sphere's plasmon needs ε₁ near −3.5 and a small ε₂.", "From 0.57 eV to 1.04 eV, ε₁ is negative for one polarisation and positive for another, and that is the widest of several such stretches. But to count as hyperbolic it has to be larger in size than ε₂ in both, and no such range is 0.05 eV wide. Within that stretch it comes nearest at 0.87 eV, where ε is 16 + 25i across c and −13 + 19i along c."]}, "run_times": {"this_property": ["r²SCAN single point with independent-particle optics (3 atoms, 1,400 k-points, 48 bands, k·p interpolation between the k-points): 18 s on 4 vCPUs (AMD EPYC)."]}}